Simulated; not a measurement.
{"material": "amorphous SiO₂/largely crystalline HfO₂ with an oxide layer of 50% Eu and 50% Zr", "family": "dipole layers between amorphous silica and largely crystalline hafnia", "design": {"dopant": "Zr", "codopant": "Eu", "share": 50}, "added_cations_1e14_per_cm2": {"Eu": 3.63, "Zr": 3.63}, "method": "Learned potentials made this structure. NEP89 quenched the two films, and PET-MAD relaxed them, and then, with every mass set to 25 u, melted the middle of the stack at 5000 K, held it at 3200 K for 4.5 ps, cooled it to 1400 K in 9 ps and then to 100 K, and relaxed it. r²SCAN in VASP at 420 eV (PAW, Γ point, dipole correction) then relaxed it for up to 12 steps, towards 0.12 eV/Å. Atoms tagged 0 stayed where the potentials put them, and those tagged 2 moved as one body. A threshold shift is the vacuum step of a blank, which is the same stack with a layer of HfO₂, less this stack's. The learned potential is poor for open 4f shells, so it melted Y in place of Eu, and only the DFT relaxation tells the two apart. There Eu is trivalent, with its 4f electrons held in the core, so their levels are left out of the gap. Our DFT code has no PAW file of Eu, Gd or Yb with 4f in the core, so VASP calculated these cells. The undoped ones are our DFT code's.", "check_against_measurements": "This method missed its check: for six elements, differences between mean shifts were 0.32 V off, where 0.25 was allowed and predicting no change gives 0.44. That supports a large change's direction, and not its size. The other quantities are unchecked. No measured shift was compared for Eu. No measured shift was compared for Zr.", "limits": "There is no silicon channel, gate metal or fixed charge, and the layer was put at the interface by hand. The potentials have no explicit long-range electrostatics. PET-MAD's energies favour large dipoles more than r²SCAN's do, so it probably exaggerates differences between layers. The slab's free faces can set its gap. The melt's height is fixed by an assumed volume for each oxide, which the added thickness mostly repeats.", "note": "This is one small glass. Its step scatters from glass to glass by 0.6 to 1.2 V, depending on the layer, so only the mean of many is a prediction. A state's shares are of its weight inside VASP's PAW spheres, and another division would give other shares.", "zero_of_the_shifts": "The blank only adds HfO₂ to HfO₂, which should shift nothing, yet its vacuum step lies 0.26 ± 0.05 V from that of the stack with no layer, for an unknown cause. So the zero of these shifts is unsure by about that much, and those from the blank were mostly more negative than the measured ones.", "threshold_shift_of_all_cells_V": {"mean": -0.274, "standard_error": 0.07, "cells": 127, "mean_from_the_stack_with_no_layer": -0.013}, "r2SCAN": {"vacuum_step_hafnia_less_silica_eV": -0.809, "slab_gap_eV": 3.907, "highest_filled_state_shares": {"Si": 0.0, "O": 0.93, "Hf": 0.06, "Zr": 0.0, "Eu": 0.0}, "lowest_empty_state_shares": {"Si": 0.0, "O": 0.13, "Hf": 0.24, "Zr": 0.4, "Eu": 0.23}, "threshold_shift_V": -0.152, "largest_force_left_eV_per_angstrom": 0.536, "dopants": {"Eu": {"effective_coordination_number": 5.27, "oxygen_bond_angstrom": 2.304, "share_of_its_oxygens_on_Si": 0.35, "share_of_its_oxygens_on_Hf": 0.6}, "Zr": {"effective_coordination_number": 5.55, "oxygen_bond_angstrom": 2.087, "share_of_its_oxygens_on_Si": 0.48, "share_of_its_oxygens_on_Hf": 0.52}}, "Si_O_Si_bridges": 41, "oxygens_on_one_Si": 14, "O_O_bonds": 0}, "structure_from_the_learned_potentials": {"cell_angstrom": [10.5, 10.5, 29.0], "elements": "Si O Si O O Si Si O Si O O O O Si O Si O O O O Si O Si O O Si Si Si O O O O Si O O Si O O O Si O O O Si O Si O O O O O O O Si Si O O O O O O O Si Si Si O Si O O Si O O Hf Hf Hf Hf Hf O O O Hf Hf O Hf Hf O O O O O O Hf O O O O O O Hf Hf O Hf O O O O O O Hf O O O Hf O Hf O Hf Hf O O O O O Hf O Hf O O O O O Hf Hf O Hf Hf O O O O O O O O O O O Zr O Zr Zr Zr O O Eu O O O Eu Eu O O O Eu O O", "tags": "1111001010010000000001011110000101010010101000101011001100011111111100112221222221112211211212121111121211121212221211212212121212211221211121221111111111111111111111", "positions_angstrom": [[7.406, 4.882, 9.093], [3.646, 1.071, 12.385], [0.782, 1.879, 11.104], [1.848, 0.784, 10.548], [0.617, 8.298, 5.668], [5.634, 7.336, 8.348], [5.896, 4.784, 12.027], [6.863, 6.361, 8.798], [9.851, 7.883, 11.461], [8.092, 10.269, 7.744], [0.619, 5.64, 5.803], [4.929, 7.753, 9.74], [3.835, 1.949, 5.177], [0.667, 4.243, 6.633], [4.625, 6.351, 7.522], [8.202, 0.136, 6.149], [4.425, 3.103, 7.419], [7.179, 9.641, 5.337], [0.771, 4.534, 8.232], [8.822, 2.155, 8.378], [4.677, 1.736, 8.257], [6.408, 4.547, 10.441], [8.435, 2.931, 7.011], [2.52, 8.726, 9.302], [7.252, 4.8, 12.906], [4.812, 6.764, 14.208], [3.484, 0.954, 10.772], [1.352, 7.004, 6.263], [7.817, 1.752, 6.026], [5.42, 7.312, 5.176], [9.778, 3.491, 6.311], [0.003, 8.192, 9.976], [3.579, 0.453, 5.82], [7.986, 0.62, 10.352], [2.006, 3.444, 6.201], [3.751, 8.685, 10.328], [9.753, 10.49, 5.669], [1.272, 7.04, 7.897], [5.634, 8.032, 14.833], [5.799, 8.831, 5.742], [4.364, 10.17, 10.36], [2.869, 7.014, 5.715], [10.085, 1.09, 11.936], [7.788, 0.97, 8.792], [6.238, 1.427, 8.581], [0.658, 9.84, 6.165], [8.964, 4.831, 9.559], [2.009, 0.063, 5.611], [0.919, 5.445, 10.688], [0.725, 9.852, 7.774], [9.321, 7.352, 16.751], [0.456, 7.804, 12.694], [3.978, 0.544, 7.398], [3.627, 3.347, 6.023], [8.735, 5.45, 12.923], [3.187, 8.301, 11.787], [5.976, 8.555, 7.335], [4.214, 4.76, 5.424], [7.401, 4.099, 7.534], [3.196, 7.137, 14.227], [8.909, 6.575, 11.72], [3.975, 2.064, 9.709], [8.166, 0.461, 14.65], [0.081, 4.499, 9.693], [8.673, 0.257, 11.753], [4.85, 3.638, 12.484], [1.054, 8.468, 8.732], [9.729, 4.188, 12.857], [4.566, 9.791, 5.259], [4.319, 6.324, 5.919], [1.508, 2.72, 12.266], [0.172, 2.905, 10.073], [6.969, 4.393, 22.292], [9.556, 2.64, 23.391], [4.306, 9.642, 23.384], [9.737, 5.282, 16.318], [9.559, 9.639, 23.388], [8.41, 0.893, 23.816], [5.56, 6.14, 21.808], [2.838, 6.142, 22.003], [1.722, 4.393, 22.295], [7.936, 4.107, 18.448], [1.701, 9.905, 17.943], [5.116, 2.999, 19.633], [9.556, 6.138, 23.39], [5.6, 4.395, 23.767], [9.342, 1.55, 15.029], [4.169, 4.753, 20.041], [0.35, 7.894, 23.757], [1.746, 7.872, 20.094], [4.299, 0.913, 19.996], [1.723, 7.893, 22.287], [4.036, 10.42, 15.075], [8.408, 4.393, 23.819], [6.755, 8.005, 20.114], [0.349, 4.388, 23.765], [3.588, 3.311, 15.359], [1.438, 0.95, 20.097], [3.264, 2.836, 13.466], [8.318, 8.005, 18.394], [4.43, 10.022, 17.824], [6.972, 7.887, 22.289], [9.959, 4.532, 18.213], [2.836, 2.644, 22.007], [6.89, 0.52, 20.098], [1.065, 9.302, 15.072], [9.58, 8.266, 19.759], [0.311, 2.635, 21.809], [0.463, 2.904, 19.43], [8.09, 6.138, 21.997], [7.949, 4.298, 16.418], [5.557, 2.65, 21.808], [6.973, 0.892, 22.289], [2.835, 9.643, 21.996], [7.863, 0.838, 18.458], [5.599, 0.894, 23.756], [5.385, 9.537, 19.632], [0.61, 9.478, 19.603], [8.41, 7.885, 23.816], [1.563, 4.427, 20.114], [8.085, 2.644, 22.002], [3.159, 7.896, 23.814], [6.873, 9.46, 17.941], [4.306, 2.644, 23.393], [7.694, 6.158, 18.668], [1.72, 0.892, 22.289], [4.045, 2.576, 17.986], [3.159, 0.891, 23.815], [0.51, 3.908, 15.57], [0.308, 9.644, 21.803], [5.6, 7.893, 23.76], [5.824, 6.11, 19.679], [2.982, 0.936, 18.484], [3.159, 4.396, 23.824], [4.308, 6.143, 23.393], [2.673, 6.09, 19.459], [5.558, 9.638, 21.8], [6.827, 4.209, 20.228], [0.864, 6.429, 15.475], [6.671, 2.411, 18.049], [0.315, 6.138, 21.81], [8.789, 9.503, 14.94], [0.35, 0.887, 23.763], [8.082, 9.64, 22.007], [6.866, 0.664, 15.621], [4.354, 7.458, 19.363], [7.792, 0.648, 13.063], [2.605, 5.315, 15.559], [5.733, 4.741, 18.108], [10.132, 7.951, 14.849], [0.168, 2.81, 13.975], [5.468, 9.673, 16.039], [9.006, 2.37, 19.196], [2.581, 5.68, 17.565], [2.637, 9.777, 13.658], [1.654, 1.442, 14.453], [8.93, 9.174, 11.797], [9.553, 10.302, 18.06], [5.511, 3.629, 16.358], [0.536, 0.497, 16.372], [8.977, 6.2, 14.351], [5.138, 6.196, 12.64], [4.801, 5.554, 15.307], [2.132, 6.329, 12.228], [2.288, 4.636, 13.578], [1.3, 2.104, 17.822]]}, "structure_after_r2SCAN": {"cell_angstrom": [10.5, 10.5, 29.0], "elements": "Si O Si O O Si Si O Si O O O O Si O Si O O O O Si O Si O O Si Si Si O O O O Si O O Si O O O Si O O O Si O Si O O O O O O O Si Si O O O O O O O Si Si Si O Si O O Si O O Hf Hf Hf Hf Hf O O O Hf Hf O Hf Hf O O O O O O Hf O O O O O O Hf Hf O Hf O O O O O O Hf O O O Hf O Hf O Hf Hf O O O O O Hf O Hf O O O O O Hf Hf O Hf Hf O O O O O O O O O O O Zr O Zr Zr Zr O O Eu O O O Eu Eu O O O Eu O O", "tags": "1111001010010000000001011110000101010010101000101011001100011111111100112221222221112211211212121111121211121212221211212212121212211221211121221111111111111111111111", "positions_angstrom": [[7.489, 4.904, 9.045], [3.849, 0.952, 12.251], [0.886, 1.853, 11.032], [1.912, 0.777, 10.381], [0.617, 8.298, 5.668], [5.634, 7.336, 8.348], [6.354, 4.68, 12.017], [6.863, 6.361, 8.798], [9.792, 7.947, 11.36], [8.092, 10.269, 7.744], [0.619, 5.64, 5.803], [4.922, 7.696, 9.728], [3.835, 1.949, 5.177], [0.667, 4.243, 6.633], [4.625, 6.351, 7.522], [8.202, 0.136, 6.149], [4.425, 3.103, 7.419], [7.179, 9.641, 5.337], [0.771, 4.534, 8.232], [8.822, 2.155, 8.378], [4.677, 1.736, 8.257], [6.657, 4.451, 10.414], [8.435, 2.931, 7.011], [2.435, 8.649, 9.396], [7.749, 4.579, 12.882], [5.356, 6.747, 14.028], [3.522, 0.898, 10.665], [1.352, 7.004, 6.263], [7.817, 1.752, 6.026], [5.42, 7.312, 5.176], [9.778, 3.491, 6.311], [-0.125, 8.232, 9.868], [3.579, 0.453, 5.82], [7.974, 0.657, 10.355], [2.006, 3.444, 6.201], [3.745, 8.619, 10.293], [9.753, 10.49, 5.669], [1.272, 7.04, 7.897], [5.925, 8.231, 14.5], [5.799, 8.831, 5.742], [4.352, 10.105, 10.188], [2.869, 7.014, 5.715], [10.207, 0.991, 11.761], [7.788, 0.97, 8.792], [6.238, 1.427, 8.581], [0.658, 9.84, 6.165], [9.045, 4.921, 9.472], [2.009, 0.063, 5.611], [0.956, 5.528, 10.635], [0.725, 9.852, 7.774], [10.199, 7.492, 16.555], [0.463, 7.925, 12.505], [3.978, 0.544, 7.398], [3.627, 3.347, 6.023], [9.024, 5.59, 12.977], [3.342, 8.219, 11.791], [5.976, 8.555, 7.335], [4.214, 4.76, 5.424], [7.401, 4.099, 7.534], [3.718, 6.982, 14.07], [8.934, 6.6, 11.671], [4.026, 2.086, 9.71], [8.738, 0.706, 14.555], [0.123, 4.546, 9.691], [8.746, 0.291, 11.705], [5.352, 3.532, 12.538], [1.011, 8.459, 8.723], [10.336, 4.627, 13.015], [4.566, 9.791, 5.259], [4.319, 6.324, 5.919], [1.77, 2.61, 12.147], [0.194, 2.973, 10.15], [7.783, 4.418, 21.882], [10.371, 2.665, 22.981], [5.12, 9.668, 22.974], [10.398, 5.452, 16.113], [10.373, 9.665, 22.978], [9.224, 0.919, 23.406], [6.374, 6.166, 21.398], [3.653, 6.167, 21.593], [2.537, 4.418, 21.885], [8.666, 4.121, 18.107], [2.414, 9.945, 17.601], [5.854, 3.038, 19.28], [10.37, 6.164, 22.98], [6.414, 4.421, 23.357], [9.932, 1.775, 14.798], [4.952, 4.842, 19.606], [1.164, 7.92, 23.347], [2.567, 7.935, 19.729], [5.065, 0.916, 19.641], [2.537, 7.918, 21.877], [4.898, 10.862, 14.843], [9.223, 4.418, 23.409], [7.561, 8.031, 19.739], [1.164, 4.414, 23.355], [4.16, 3.411, 15.21], [2.211, 0.952, 19.745], [3.737, 2.69, 13.413], [9.085, 8.097, 18.165], [5.098, 10.024, 17.501], [7.786, 7.913, 21.879], [10.667, 4.626, 17.995], [3.65, 2.67, 21.597], [7.67, 0.514, 19.698], [1.668, 9.332, 14.759], [10.438, 8.107, 19.47], [1.126, 2.66, 21.399], [1.174, 2.995, 19.073], [8.904, 6.164, 21.587], [8.78, 4.274, 16.094], [6.371, 2.676, 21.397], [7.787, 0.918, 21.879], [3.65, 9.669, 21.585], [8.531, 0.865, 18.023], [6.413, 0.92, 23.346], [6.127, 9.549, 19.282], [1.33, 9.476, 19.261], [9.224, 7.911, 23.406], [2.371, 4.46, 19.728], [8.899, 2.67, 21.592], [3.974, 7.922, 23.404], [7.55, 9.471, 17.59], [5.121, 2.67, 22.983], [8.456, 6.215, 18.196], [2.534, 0.918, 21.879], [4.748, 2.591, 17.68], [3.973, 0.916, 23.404], [1.29, 4.092, 15.58], [1.122, 9.669, 21.393], [6.414, 7.918, 23.35], [6.604, 6.146, 19.25], [3.69, 0.982, 18.179], [3.973, 4.421, 23.414], [5.122, 6.168, 22.983], [3.425, 6.159, 19.134], [6.373, 9.664, 21.39], [7.589, 4.296, 19.852], [1.322, 6.44, 14.763], [7.349, 2.481, 17.868], [1.129, 6.163, 21.4], [9.362, 9.745, 14.844], [1.164, 0.913, 23.353], [8.896, 9.665, 21.597], [7.608, 0.933, 15.729], [5.15, 7.518, 18.982], [8.023, 0.787, 13.086], [3.2, 5.276, 15.354], [6.51, 4.779, 17.704], [10.6, 8.102, 14.593], [0.801, 3.09, 13.928], [6.167, 9.817, 15.821], [9.775, 2.349, 18.674], [3.069, 5.892, 17.243], [3.515, 9.573, 13.648], [2.228, 1.647, 14.458], [8.839, 9.192, 11.76], [10.204, 10.195, 17.895], [6.243, 3.558, 15.982], [1.147, 0.548, 16.12], [9.156, 6.473, 14.34], [5.788, 6.175, 12.534], [5.459, 5.598, 15.158], [2.032, 6.28, 12.364], [2.692, 4.411, 13.416], [2.032, 2.162, 17.537]]}, "run_times": ["melt and quench of 2 cells with the learned potential PET-MAD, 64 runs (166 atoms): 3,130 to 5,239 s each on 4 vCPUs (AMD EPYC, Intel Xeon).", "r²SCAN relaxation in VASP, 128 runs (166 atoms): 823 to 12,157 s each on 16 vCPUs (AMD EPYC, Intel Xeon).", "HSE06 single point in VASP, 4 runs (166 atoms): 1,653 to 2,322 s each on 16 vCPUs (AMD EPYC, Intel Xeon)."]}